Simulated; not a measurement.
{"formula": "SrCa2Te3", "space_group": "Immm", "property": "point defect", "of": {"defect": "Sr vacancy"}, "method": {"name": "r²SCAN+rVV10 supercell at one k-point, searched from several starting structures in PBEsol, corrected for its size, and set against HSE06's band edges", "program": "VASP 6.6.1, with our DFT code for the band edges and the permittivity, and pydefect 0.10.1 for the correction", "known_error": "This sort of defect wasn't checked systematically, but donors' levels deeper than 0.1 eV were 0.4 eV from measured ones on average, and anion vacancies' 0.6 eV, and localised holes were up to 0.8 eV too deep; formation energies were 0.5 eV off for Schottky and Frenkel pairs, nearly all in halides, and a like calculation of neutral oxygen vacancies was 0.8 eV off."}, "notes": ["Charges from +4 to −2 were calculated, in a supercell of 48 atoms whose images lie 11.2 Å apart. There, at one mean-value k-point, away from Γ, VASP relaxed 47 defect structures with PBEsol, and then, with r²SCAN+rVV10, the best at each charge that the defect held. A relaxation stops, often at its first step in the second functional, once it is predicted to gain under 4 meV more in the first or 8 meV in the second, and that gain is counted. One that runs out of steps may have up to 50 meV left. The size correction (after Kumagai and Oba) uses a static permittivity of 11.0 to 11.6 by axis.", "At a charge of 0 or above, the vacancy's holes can bond the anions around it in many ways. So further starting structures brought those anions together, or moved one towards the empty site. The most promising new structures, if any, were also relaxed in r²SCAN+rVV10, and count where it finds them clearly lower. A still lower one isn't ruled out.", "The remaining notes are on the crystal's structure and ground state.", "The gap in r²SCAN+rVV10 is typically 20 to 30% too narrow, by our tests.", "With spin–orbit coupling a gap in r²SCAN+rVV10 is usually too narrow, so it needn't be nearer the real one than the gap without."], "caution": "Some of these results are doubtful; see the notes after them.", "structure": {"cell": {"a": 4.561, "b": 6.472, "c": 13.688}, "sites": [["Sr", "2a", 0, 0, 0], ["Ca", "4i", 0, 0, 0.3345], ["Te", "2d", 0.5, 0, 0.5], ["Te", "4j", 0.5, 0, 0.1738]], "relaxed_in": "r²SCAN+rVV10", "starting_structure": "a calculated one from the Alexandria database"}, "values": {"host_band_gap_eV": 2.33, "stable_charges": null, "transition_levels": [{"charges": "0/-1", "above_valence_band_eV": null, "below_conduction_band_eV": null}, {"charges": "-1/-2", "above_valence_band_eV": 0.46, "below_conduction_band_eV": 1.87, "kind": "hole localised at the defect"}], "formation_energy_with_fermi_level_at_valence_band_top_eV": {"+2": 1.46, "0": null, "-1": 2.58, "-2": 3.04}, "formation_energy_with_fermi_level_in_mid_gap_eV": 0.71, "growth_for_these_energies": {"favours_the_defect": "most", "chemical_potentials_from_elements_at_0_K_eV": {"Sr": -4.08}, "in_equilibrium_with": ["the phases into which the crystal would decompose, in its place", "elemental Te", "solid SrTe from the Materials Project"]}, "opposite_growth": {"chemical_potentials_from_elements_at_0_K_eV": {"Sr": -0.23}, "in_equilibrium_with": ["the phases into which the crystal would decompose, in its place", "elemental Ca", "solid CaTe from the Materials Project", "solid SrTe from the Materials Project"], "adds_to_formation_energy_eV": 3.85}, "unpaired_electrons": {"-1": 1, "-2": 0}}, "ground_state": {"method": "r²SCAN+rVV10", "program": "our DFT code", "energy_above_hull_meV_per_atom": 11, "magnetic_order": "none"}, "notes_on_the_results": {"notes": ["Aligned by the mean electrostatic potential, HSE06's valence-band top lies 0.24 eV below r²SCAN+rVV10's, and its conduction-band bottom 0.16 eV above r²SCAN+rVV10's, whose gap is 1.92 eV with the supercell's settings. These values leave out spin–orbit coupling, which narrows the ground state's gap by 0.27 eV. Unless it is said below, a deep level stays put while those edges move, so its depth changes by that edge's shift.", "The level (0/−1) isn't given: a further hole may well be held like the one before it, but this method can't show how deeply. At the level (−1/−2) the hole is localised on a single Te (one with 4 Ca and 1 Sr neighbours). Its energy is taken from the orbital that it empties, in the distorted cell with that orbital filled, since r²SCAN would spread it out, and moves with the valence-band top from r²SCAN to HSE06.", "At a charge of −2, its 6 nearest Te (at first 3.24 to 3.30 Å away) move by under 0.05 Å on average. At a charge of +2, one Te atom nearby moves 2.8 Å, into the empty site, and then has 4 Te at 3.01 to 3.17 Å. At a charge of −1 the defect has the localised hole. 52% of its orbital is on one Te, with 11% on another Te, 4.4 Å away. The first Te's 4 bonds to Ca, of 3.11 to 3.18 Å, lengthen by between 0.07 and 0.24 Å, and its bond to Sr, of 3.25 Å, lengthens by 0.09 Å.", "At a charge of 0 it or the atoms near it can rearrange, but the best such structure that was found misses being stable by 0.43 eV where it comes nearest: one Te atom nearby moves 1.3 Å towards the site, and then has 1 Te at 2.85 Å, 2 Ca at 3.14 to 3.35 Å and 1 Sr at 3.44 Å.", "These energies put the crystal 11 meV per atom above its competing phases of other formulas, which is within the functional's error, so it is taken as level with them, which narrows the chemical potentials' range or fixes them.", "The following capture's numbers are only for information, and aren't settled, since the energy of one of its two charges isn't. At a charge of +2 the defect can capture an electron from the conduction-band bottom, which frees 1.49 eV. The atoms then move, by 6.9 amu^½ Å in mass-weighted distance, and give 0.76 eV to phonons, so the emission peaks at 0.73 eV. Of that relaxation, 0.11 eV is the correction for the cell's size, mostly for the ions' polarisation beyond it. The motion and its forces are only those within the cell. By the forces that set off that motion, the phonons' mean energy is 13 meV, and so the Huang–Rhys factor is 57. That makes the band 0.24 eV wide at half its height in the cold, and 0.47 eV at 300 K. The two states' parabolas cross 0.18 eV up, which is the classical barrier to capture without light. Any error in HSE06's gap passes into these energies. This capture is at the level (+2/+1), 0.84 eV above the valence-band top and 1.49 eV below the conduction-band bottom. That isn't among the levels above, since the state at a charge of +1 misses being stable by 0.47 eV where it comes nearest. In that state, with one unpaired electron and 74% of the atoms' spin on two Te, one Te atom nearby moves 2.4 Å towards the site, and then has 4 Te at 3.13 to 3.53 Å.", "These further numbers aren't settled. By r²SCAN+rVV10's own states, at +4, +3, +2, +1, 0, −1 and −2, without the trapped one, the metastable (0/−1) lies 0.21 eV above the valence-band top, and (+2/−2) lies 0.39 eV above the valence-band top. A carrier in a wide orbital is counted from its band edge there, and moves with it from r²SCAN to HSE06. The energy of so spread a hole depends on the cell. At its one k-point, the perfect crystal's highest filled level lies 0.31 eV below the valence-band top.", "Whether a charge more positive than 0 is stable isn't known, since that turns on an energy that this method can't give.", "These numbers aren't settled, and are only for information. The charges that came out stable are +2, −1 and −2. With the Fermi level at the valence-band top, the formation energy came out at 2.13 eV at a charge of +4, 1.71 eV at +3, 2.30 eV at +1 and 2.53 eV or less at 0. A bound isn't a run's energy, but that of the next charge with a weakly bound carrier added. Counted from the valence-band top, the runs put the level (+2/−1) at 0.37 eV.", "With the Fermi level less than 0.81 eV below the conduction-band bottom its energy is below zero, so it would form until it had pushed the Fermi level back.", "At a charge of +2 it has in effect become Te on Sr's site beside a vacancy of Te. No barrier to that change was calculated, so a plain vacancy may persist, with other levels. Only the nearest neighbours are listed, so longer bonds may be left out."]}, "run_times": {"this_property": ["Our DFT code, r²SCAN single point, 2 runs (6 atoms): 6 s (48 k-points) and 11 s (192 k-points) on 4 vCPUs (AMD EPYC).", "Our DFT code, r²SCAN single point with band energies, 3 runs (6 atoms, 48 k-points): from 11 s (bands at 18 k-points) to 15 s (bands at 38 k-points) on 4 vCPUs (AMD EPYC), summing to 39 s.", "Our DFT code, HSE06 single point with band energies (6 atoms, 48 k-points, bands at 2 k-points): 47 s on 16 vCPUs (Intel Xeon).", "Our DFT code, r²SCAN single point with band energies (6 atoms, 135 k-points, bands at 4 k-points): 7 s on 4 vCPUs (Intel Xeon).", "Our DFT code, r²SCAN DFPT Γ-point phonons, permittivity and Born charges with their ground state (6 atoms, 72 k-points, further k-points of its own for the field's response): 32 s on 16 vCPUs (Intel Xeon).", "pydefect, finite-size charge corrections, 54 runs: 1 to 4 s each on 4 vCPUs (AMD EPYC), summing to 2.2 min.", "Its runs, timed or not, include those on the perfect crystal, and any on an element, but not those behind its hull of competing phases."]}}